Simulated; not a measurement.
{"formula": "CsIO3", "space_group": "Pmn2_1", "property": "lattice thermal conductivity", "of": {"temperature_K": 300}, "method": {"name": "the phonons' Boltzmann equation with three-phonon, four-phonon and isotope scattering, and wave-like tunnelling between branches, on forces from r²SCAN", "program": "The DFT code, phono3py 4.13 and FourPhonon 1.3, with our own scripts for the force constants", "known_error": "In our test of r²SCAN near 300 K on 7 crystals with such strongly damped phonons, it was typically a factor of 1.4 from the measured value, and mostly too low."}, "notes": ["The crystal is taken as perfectly ordered, and any mixing of its elements on one kind of site, as in a solid solution, would usually lower the conductivity, and greatly if their masses differ widely.", "The conductivity is a mean over directions, for the perfect lattice as it is at 0 K, whether or not that survives to this temperature.", "The force constants were fitted to the forces in 142 randomly displaced supercells, with Born charges found by perturbation theory with r²SCAN.", "The strongest bonds set the cubic forces' share, which says little of a loosely held atom.", "The carriers' medians are weighted by the heat that each mode carries, and that of the free path needn't be the product of the other two. These medians follow whichever modes still carry the heat, so more scattering can raise them.", "Branches are counted from the lowest at each wavevector.", "The phonons' mesh has 891 wavevectors, and a listed mode's share of the heat is that of all its equivalent wavevectors together. The modes nearest Γ also stand for the longer waves that the mesh misses, so their shares, and those of the lowest frequencies, depend on the mesh. The four-phonon rates are sampled at random, so the lifetime and share of a mode that is scattered mostly that way can be far off.", "Tunnelling between branches is in the conductivity, and is left out of the shares of the heat and of the medians.", "An element's sites are numbered in the order in which the structure lists them.", "Wavevectors q are in the reciprocal axes of the conventional cell.", "The values leave out spin–orbit coupling.", "The remaining notes are on the crystal's structure and ground state.", "The gap in r²SCAN is typically 20 to 30% too narrow, by our tests."], "caution": "Some of these results are doubtful; see the notes after them.", "values": {"conductivity_W_per_m_K": 0.9, "conductivity_by_axis_W_per_m_K": {"a": 0.96, "b": 0.93, "c": 0.81}, "isotopically_pure_conductivity_W_per_m_K": 0.9, "conductivity_in_100_nm_grains_W_per_m_K": 0.8, "conductivity_by_axis_within_one_100_nm_grain_W_per_m_K": {"a": 0.87, "b": 0.82, "c": 0.71}, "frequency_below_which_heat_is_carried_in_100_nm_grains_cm-1": {"50%": 40, "90%": 93}, "percent_of_heat_by_the_lowest_three_branches_in_100_nm_grains": 70, "lattice_thermal_diffusivity_mm2_per_s": 0.54, "isochoric_heat_capacity_MJ_per_m3_K": 1.66, "heat_carriers": {"median_free_path_nm": 7.1, "median_speed_km_per_s": 1.5, "median_lifetime_ps": 4.3, "percent_of_heat_capacity_that_carries_half_the_heat": 1.9}, "frequency_below_which_heat_is_carried_cm-1": {"50%": 37, "90%": 85}, "percent_of_heat_by_frequency_cm-1": {"0 to 50": 71, "50 to 100": 21, "100 to 150": 2, "150 to 200": 1, "200 to 250": 0, "250 to 300": 0, "300 to 350": 4, "over 350": 2}, "percent_of_heat_by_branch": {"1": 27, "2": 21, "3": 26, "4": 5, "5": 3, "6": 2, "7 to 30": 17}, "modes_that_carry_the_most_heat": [{"branch": 3, "at": "q = (0, 1/11, 0)", "equivalent_wavevectors": 2, "frequency_cm-1": 18, "speed_km_per_s": 2.8, "lifetime_ps": 28, "percent_of_heat": 2.6}, {"branch": 3, "at": "q = (1/9, 0, 1/9)", "equivalent_wavevectors": 4, "frequency_cm-1": 23, "speed_km_per_s": 2.9, "lifetime_ps": 14, "percent_of_heat": 2.1}, {"branch": 3, "at": "q = (1/9, 1/11, 1/9)", "equivalent_wavevectors": 8, "frequency_cm-1": 30, "speed_km_per_s": 2.9, "lifetime_ps": 6.7, "percent_of_heat": 1.9}, {"branch": 3, "at": "q = (0, 1/11, 1/9)", "equivalent_wavevectors": 4, "frequency_cm-1": 25, "speed_km_per_s": 2.9, "lifetime_ps": 11, "percent_of_heat": 1.8}, {"branch": 3, "at": "q = (0, 0, 1/9)", "equivalent_wavevectors": 2, "frequency_cm-1": 17, "speed_km_per_s": 3.0, "lifetime_ps": 18, "percent_of_heat": 1.7}, {"branch": 3, "at": "q = (1/9, 1/11, 0)", "equivalent_wavevectors": 4, "frequency_cm-1": 26, "speed_km_per_s": 3.0, "lifetime_ps": 8.7, "percent_of_heat": 1.5}, {"branch": 1, "at": "q = (1/9, 1/11, 1/9)", "equivalent_wavevectors": 8, "frequency_cm-1": 16, "speed_km_per_s": 1.5, "lifetime_ps": 18, "percent_of_heat": 1.4}, {"branch": 3, "at": "q = (1/9, 0, 0)", "equivalent_wavevectors": 2, "frequency_cm-1": 16, "speed_km_per_s": 2.9, "lifetime_ps": 17, "percent_of_heat": 1.4}], "heat_capacity_weighted_anharmonic_linewidth_percent_of_frequency": 6.0, "that_linewidth_without_four_phonon_scattering_percent": 3.0, "cubic_forces_at_classical_thermal_displacements_percent_of_harmonic": 19, "four_phonon_percent_of_heat_carrying_phonons_scattering": 17, "tunnelling_percent_of_conductivity": 15}, "structure": {"cell": {"a": 6.644, "b": 4.676, "c": 6.636}, "sites": [["Cs", "2a", 0, 0.0041, 0], ["I", "2a", 0, 0.522, 0.4829], ["O", "2a", 0, 0.9066, 0.5185], ["O", "4b", 0.2095, 0.4865, 0.3095]], "relaxed_in": "r²SCAN", "starting_structure": "a calculated one from the Materials Project"}, "ground_state": {"method": "r²SCAN", "program": "dft", "energy_above_hull_meV_per_atom": 0, "magnetic_order": "none"}, "notes_on_the_results": {"notes": ["The conductivity would be 40% higher without four-phonon scattering, and 1% higher in the relaxation-time approximation. The rise without four-phonon scattering is more than those collisions' share suggests, partly since it rests on modes with little other scattering, which are sampled coarsely.", "Our own correction for the longest sound waves, which phono3py's mesh samples poorly, gives 9% of the conductivity.", "The grains' walls are taken to scatter every phonon. The conductivity in grains includes 0.14 W/(m K) of tunnelling, which was calculated again with the walls' scattering added to the modes' widths. The values by axis within one grain include tunnelling.", "Tunnelling isn't calculated again for the mean values without four-phonon scattering and with one isotope of each element, but is held at 0.14 W/(m K).", "By the fitted force constants, the lowest optical mode at Γ is 46 cm⁻¹, moving the atoms mostly along a, with 61% of its kinetic energy on Cs, 24% on I and 16% on O (14% on O2); and the lowest mode of the waves that double the cell, at q = (0, 0, 1/2), is 34 cm⁻¹, moving the atoms mostly along a, with 52% of its kinetic energy on Cs, 33% on I and 15% on O (12% on O2). Under 40 cm⁻¹ the fit can be off by tens of cm⁻¹, and can hide a weak instability. A mode can be low because its atoms are heavy, so these shares needn't show which atom is held most loosely.", "At 300 K its phonons are strongly damped. Heat then also shifts their frequencies, which is left out, and can change the value by a third or more.", "A separate calculation of its harmonic spectrum, by frozen waves, found no imaginary mode at its own wavevectors."]}, "run_times": {"this_property": ["Drawing of randomly displaced supercells: 2 s on 4 vCPUs (AMD EPYC).", "r²SCAN single point, 102 runs: from 9 s (30 atoms, 4 k-points) to 26 s (40 atoms, 2×2×2 k-mesh) on 4 vCPUs (AMD EPYC), summing to 31 min.", "r²SCAN single point, 44 runs: from 5 s (50 atoms, 6 k-points) to 18 s (50 atoms, 2×2×2 k-mesh) on 16 vCPUs, summing to 7.1 min.", "r²SCAN DFPT permittivity and Born charges with their ground state (10 atoms, 48 k-points, further k-points of its own for the field's response): 10 s on 16 vCPUs (AMD EPYC).", "phono3py and FourPhonon, phonon Boltzmann transport with three-phonon scattering and randomly sampled four-phonon processes, after a fit of force constants to given forces (10 atoms, 891 three-phonon q-points): 3.2 min on 16 vCPUs (AMD EPYC).", "Together these used 4.8 vCPU-hours."]}}